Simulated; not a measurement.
{"formula": "ScZr3Al8", "space_group": "R3m", "property": "Bader charges", "method": {"name": "r²SCAN, with Bader's analysis of the density", "program": "our DFT code", "known_error": "In our tests on over 100 crystals, our DFT code's and VASP's mean charges of an element differed by 0.01 e in the median, and by about 0.3 e at most, in perchlorates, where our DFT code's match a calculation with all the electrons."}, "notes": ["Sites are numbered by element in the order of the structure's list, and are given only where an element's atoms differ by 0.05 e or more.", "A Bader charge is not an oxidation state: in a salt it's usually smaller, and in an alloy it also counts how the atoms share the space.", "Our own script averages the atoms' charges, and gives any maximum of the density on a bond between two like atoms of a non-metal or metalloid to those atoms.", "Electrons between the atoms, as in an electride, count as an atom's unless the density has a maximum there."], "caution": "The crystal's structure or ground state is in some doubt; see the notes after the results.", "structure": {"cell": {"a": 5.312, "c": 26.015}, "sites": [["Sc", "3a", 0, 0, 0], ["Zr", "3a", 0, 0, 0.1251], ["Zr", "3a", 0, 0, 0.4998], ["Zr", "3a", 0, 0, 0.6245], ["Al", "3a", 0, 0, 0.3123], ["Al", "3a", 0, 0, 0.8122], ["Al", "9b", 0.1666, 0.8334, 0.3959], ["Al", "9b", 0.167, 0.833, 0.8953]], "relaxed_in": "r²SCAN", "starting_structure": "a calculated one from the Alexandria database"}, "values": {"mean_charges_e": {"Sc": 1.37, "Zr": 0.94, "Al": -0.52}, "charges_of_unlike_sites_e": {"Zr1": 0.94, "Zr2": 0.98, "Zr3": 0.9, "Al1": -0.57, "Al2": -0.47, "Al3": -0.54, "Al4": -0.5}, "mean_basin_volumes_Å3": {"Sc": 12.3, "Zr": 17.8, "Al": 18.3}}, "ground_state": {"method": "r²SCAN", "program": "our DFT code", "energy_above_hull_meV_per_atom": 4, "magnetic_order": "ferromagnetic", "kind_of_order_is_decided_in_this_method": false}, "notes_on_the_results": {"notes": ["The remaining notes are on the crystal's structure and ground state.", "The magnetic order is undecided, since the lowest states are too close to rank with confidence. DFT often gives a metal weak moments that the real one lacks, so this one's may not be real."]}, "run_times": {"this_property": ["Our DFT code, r²SCAN single point with Bader charges (12 atoms, 500 k-points, spin-polarised): 33 s on 16 vCPUs (AMD EPYC)."]}}